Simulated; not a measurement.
{"formula": "V4CrFe", "space_group": "P4/mmm", "property": "magnetic ground state among collinear orders", "method": {"name": "r²SCAN", "program": "dft", "known_error": "On metals of V to Ni other than oxides and halides in our tests, it told rightly whether a magnet has a net moment or is an antiferromagnet in 82 of 96, made strong magnets' net moments 14% too large on average, and gave moments to 13 of 22 that have no magnetic order. Its competing phases and elements may have used any of our builds. Put on one zero, their energies agreed within 0.13 meV per atom in nine of ten, but about one magnetic run in fifty ended in another state."}, "notes": ["The moments are spins alone, and a site's is that within a sphere whose radius is about 0.4 of its atom's shortest bond.", "A label such as V1 counts that element's sites, in the structure's order.", "Moments that are too large can reverse the polarisation's sign, as they do in iron.", "r²SCAN puts the magnetic metals Cr, Fe and Co too low in energy beside many of their compounds, so one that has been made can seem unstable, most of all where that element is among its competing phases.", "In our tests r²SCAN made most magnetic metals' net moments too large, a few by over half. A weak moment can be several times too large, and even a large one may not be real."], "caution": "Some of these results are doubtful; see the notes after them.", "values": {"magnetic_order": "ferrimagnetic", "kind_of_order_is_decided_in_this_method": false, "net_moment_μB_per_formula_unit": 0.21, "magnetisation_T": 0.032, "site_moments_μB": {"V1": 0.88, "V2": -0.48, "Cr": 0.95, "Fe": -1.97}, "spin_polarisation_at_fermi_level_percent": -32, "list_of_orders": [{"order": "the ground state's order (spins opposed in all of the Fe–V1 pairs at 2.51 Å, none of the Fe–Fe pairs at 2.91 Å and none of the Cr–V1 pairs at 2.98 Å)", "energy_meV_per_magnetic_atom": -1.5}, {"order": "spins opposed in all of the Fe–V1 pairs at 2.51 Å, none of the Fe–Fe pairs at 2.91 Å and all of the Cr–V1 pairs at 2.98 Å (0.5 μB on Cr)", "energy_meV_per_magnetic_atom": 0}, {"order": "spins opposed in half of the Fe–Fe pairs at 2.91 Å (no moment on V, no moment on Cr and 1.1 μB on Fe)", "energy_meV_per_magnetic_atom": 36}]}, "structure": {"cell": {"a": 2.927, "c": 8.83}, "sites": [["V", "2g", 0, 0, 0.3371], ["V", "2h", 0.5, 0.5, 0.1621], ["Cr", "1a", 0, 0, 0], ["Fe", "1d", 0.5, 0.5, 0.5]], "relaxed_in": "r²SCAN", "starting_structure": "a calculated one from the Alexandria database"}, "ground_state": {"method": "r²SCAN", "program": "dft", "energy_above_hull_meV_per_atom": 8}, "notes_on_the_results": {"notes": ["Another order lies about as low in the rougher runs, and the net moment is small, so the kind of order isn't decided.", "By their coarse meshes of k-points, the list's energies can be several meV off.", "The polarisation is averaged over about 0.1 eV, and is negative since it favours the minority spin.", "Another structure of this formula, one built by analogy with a form of V₄MnFe, in space group C2/m, lies 7 meV per atom below the crystal.", "Spins are opposed in all of the Fe–V1 pairs at 2.52 Å and in none of the V1–V1 pairs at 2.88 Å.", "This is the lowest state found from 43 collinear starts. The list's distances and energies, per magnetic atom, are from rougher runs with fewer k-points, on the structure relaxed from parallel spins. With the two compared states relaxed and with the full k-points, this state lies 1.8 meV per magnetic atom below the state that parallel spins led to. Some spins of a parallel start turned over by themselves, so there is no relaxed parallel state to compare with. The list leaves out further states, from +36 up. The atoms that count as magnetic here are half of the V, all of the Cr and all of the Fe."]}}